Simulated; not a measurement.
{"formula": "Ag2MnS3", "space_group": "Cc", "property": "lattice thermal conductivity", "of": {"temperature_K": 300}, "method": {"name": "the phonons' Boltzmann equation with three-phonon, four-phonon and isotope scattering but none by electrons or spins, and wave-like tunnelling between branches, on forces from r²SCAN", "program": "The DFT code, phono3py 4.13 and FourPhonon 1.3, with our own scripts for the force constants", "known_error": "In our tests near 300 K, some in PBEsol, crystals that were too anharmonic for this method or had imaginary modes came out at 0.3 to 4 times the measured value."}, "notes": ["The crystal is taken as perfectly ordered, and any mixing of its elements on one kind of site, as in a solid solution, would usually lower the conductivity, and greatly if their masses differ widely.", "An element's sites are numbered in the order in which the structure lists them.", "The supercells' electrons are smeared by 0.2 eV, which weakens any anomaly that comes from the Fermi surface.", "Wavevectors q are in the reciprocal axes of the conventional cell.", "The remaining notes are on the crystal's structure and ground state.", "Without a U, r²SCAN can turn an insulating sulfide or selenide with moments into a metal, as r²SCAN did GaV₄S₈ in our tests, though most such metals had no gap in HSE06 either.", "r²SCAN can give a metal moments that are too large, or that the real one lacks, and can choose the wrong order."], "caution": "Some of these results are doubtful; see the notes after them.", "structure": {"cell": {"a": 6.693, "b": 11.978, "c": 6.797, "beta": 107.64}, "sites": [["Ag", "4a", 0, 0.0889, 0], ["Ag", "4a", 0.0183, 0.2523, 0.507], ["Mn", "4a", 0.4988, 0.0804, 0.4933], ["S", "4a", 0.1098, 0.4293, 0.3471], ["S", "4a", 0.1248, 0.2681, 0.8904], ["S", "4a", 0.153, 0.0816, 0.3835]], "relaxed_in": "r²SCAN", "starting_structure": "a calculated one from the Open Quantum Materials Database"}, "values": {"conductivity_W_per_m_K": null}, "ground_state": {"method": "r²SCAN", "program": "dft", "energy_above_hull_meV_per_atom": 99, "magnetic_order": "ferromagnetic"}, "notes_on_the_results": {"notes": ["The conductivity isn't settled, since at 300 K the calculated widths of its phonons are on average 9.8% of their frequencies, and we trust this perturbation theory only up to 8%. Without four-phonon scattering, whose calculated rates are unsure once they are so high, the mean width would be 5.6%. The fitted force constants give no imaginary phonon.", "The solution itself came to 0.36 W/(m K), as a mean over directions. That and the figures below may be far off, and count as no values. In our tests, crystals that were too anharmonic mostly came out at 0.4 to 0.9 times their measured conductivities, but CuI at 4 times. The force constants were fitted to the forces in 136 randomly displaced supercells, without the long-range forces of Born charges, which need a gap.", "By direction, the solution came to 0.34 W/(m K) along a, 0.32 along b and 0.42 along c.", "The forces are those of the ferromagnetic state that was calculated, at 0 K. Heat that the spins carry is left out, and so is their scattering of phonons. That scattering would lower the lattice's part, above all where the spins are disordered. In r²SCAN the crystal has no gap, or one of under 0.1 eV. Heat that electrons carry, which is most of a good metal's, is left out, and so is their scattering of phonons. In our test, InAs, InSb and black phosphorus, whose calculated gaps are under 0.1 eV, came within 13% of their measured conductivities. Cu, TiC and θ-TaN came within 15% of the lattice's part in published calculations that have that scattering, but W was 4 times as high. Al was about 2 to 3.5 times as high as published even without it. TiN, HfN, TaC and NbC, which were checked for their high values, were 4 to 9 times as high as published lattice parts.", "The heat capacity is 1.78 MJ/(m³ K). In displacements as large as classical thermal motion's, the cubic forces are 30% of the harmonic ones. The strongest bonds set that figure, which says little of a loosely held atom. Over all the modes, most of which carry little heat, the phonons' widths are on average 9.8% of their frequencies, and would be 5.6% without four-phonon scattering. Four-phonon collisions make 33% of the scattering of those that carry the heat.", "Half of the heat is carried by phonons below 22 cm⁻¹, and nine tenths below 110, in a spectrum that reaches 378 and whose widest gap runs from 252 to 300. Half is carried by free paths of over 3.6 nm, in modes that hold 1.00% of the heat capacity. Half is carried by phonons that are faster than 1.3 km/s, and half by those that live longer than 2.7 ps. These medians follow whichever modes still carry the heat, so more scattering can raise them.", "By frequency, in steps of 25 cm⁻¹ from zero, the shares of the heat are 55, 13, 7, 11, 5, 1, 1, 0, 2 and 2%, with 4% above 250. By branch, counted from the lowest at each wavevector, the first 6 carry 28, 26, 4, 2, 1 and 1%, and the other 30 together 38%.", "These are the 8 modes with the largest shares of the heat on this mesh of 810 wavevectors, each with its number of equivalent wavevectors, its frequency, speed and lifetime, and their joint share: branch 1 at q = (0, 0, 1/9), ×2, 7 cm⁻¹, 1.4 km/s, 40 ps, 2.7%; branch 1 at q = (0, 1/5, 1/9), ×4, 9 cm⁻¹, 1.6 km/s, 17 ps, 2.6%; branch 2 at q = (0, 1/5, 0), ×2, 8 cm⁻¹, 1.5 km/s, 30 ps, 2.3%; branch 1 at q = (1/9, 1/5, 0), ×4, 10 cm⁻¹, 1.6 km/s, 13 ps, 2.2%; branch 2 at q = (0, 0, 1/9), ×2, 7 cm⁻¹, 1.3 km/s, 34 ps, 2.1%; branch 2 at q = (1/9, 0, −1/9), ×2, 10 cm⁻¹, 1.5 km/s, 22 ps, 1.8%; branch 2 at q = (0, 1/5, 1/9), ×4, 12 cm⁻¹, 1.5 km/s, 13 ps, 1.8%; branch 2 at q = (1/9, 0, 0), ×2, 7 cm⁻¹, 1.3 km/s, 27 ps, 1.7%. The modes nearest Γ also stand for the longer waves that the mesh misses, so their shares, and those of the lowest frequencies, depend on the mesh. The four-phonon rates are sampled at random, so the lifetime and share of a mode that is scattered mostly that way can be far off.", "It would be 43% higher without four-phonon scattering, the same with one isotope of each element, and the same by relaxation times, which treat every collision as resisting the flow. Tunnelling between modes gives 46% of it, or 0.16 W/(m K), which is left out of the shares of the heat above. Our own correction for the longest sound waves, which phono3py's mesh samples poorly, gives 7% of the conductivity. In grains of 100 nm, whose walls scatter every phonon, it is 0.34 W/(m K), or 94% as much. That includes 0.16 W/(m K) of tunnelling, which was calculated again with the walls' scattering added to the modes' widths. Of the heat in those grains, tunnelling aside, half is carried below 24 cm⁻¹ and nine tenths below 116, and the lowest three branches carry 55%. With tunnelling, the conductivity within such a grain is 0.32 W/(m K) along a, 0.30 along b and 0.40 along c. Tunnelling isn't calculated again for the mean values without four-phonon scattering and with one isotope of each element, but is held at 0.16 W/(m K).", "By the fitted force constants, the lowest optical mode at Γ is 28 cm⁻¹, with 80% of its kinetic energy on Ag (44% on Ag2 and 37% on Ag1) and 17% on S; and the lowest mode of the waves that double the cell, at q = (1/2, 1/2, 0), is 21 cm⁻¹, with 82% of its kinetic energy on Ag (69% on Ag1 and 13% on Ag2) and 16% on S (10% on S3). Under 40 cm⁻¹ the fit can be off by tens of cm⁻¹, and can hide a weak instability. A mode can be low because its atoms are heavy, so these shares needn't show which atom is held most loosely.", "At 300 K its phonons are strongly damped. Heat then also shifts their frequencies, which is left out, and can change the value by a third or more.", "A separate calculation of its harmonic spectrum, by frozen waves, found no imaginary mode at its own wavevectors."]}, "run_times": {"this_property": ["Drawing of randomly displaced supercells: 2 s on 4 vCPUs (AMD EPYC).", "r²SCAN single point, 146 runs (spin-polarised): from 21 s (36 atoms, 24 k-points) to 3.0 min (60 atoms, 24 k-points) on 16 vCPUs, summing to 2.3 h.", "phono3py and FourPhonon, phonon Boltzmann transport with three-phonon scattering and randomly sampled four-phonon processes, after a fit of force constants to given forces (12 atoms, 810 three-phonon q-points): 13 min on 16 vCPUs (AMD EPYC).", "Together these used 39 vCPU-hours."]}}